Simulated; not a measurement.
{"formula": "La2Pt3CuP4", "space_group": "P-4m2", "property": "orbital make-up of the electronic states", "method": {"name": "r²SCAN, with Löwdin's projections of the states", "program": "our DFT code", "known_error": "In our tests on 61 crystals, our DFT code and VASP agreed within 0.05 eV on a centre and 1 point on a share nine times in ten, but another choice of orbitals often changes a share by 10 to 60% of itself, and typically moves a centre by 0.1 eV, or by 0.3 for an early metal's d and 0.7 for a metal's p."}, "notes": ["Our DFT code projects the states on free atoms' orbitals, made orthogonal by Löwdin's method, and our own script averages over energy, so counts and shares are approximate.", "A shell's centre is the mean energy of the middle 80% of its filled states, over all its element's atoms, and its marks are the means around their 10% and 90% points. Its count includes its share of the bonds, so a formally empty shell has one too.", "Energies are from the Fermi level, and states are counted down to −12 eV, or −17 for La 5d and P 3p. A shell may have gaps between its marks, so its centre is a mean and needn't be a level. Weight in a distant band can pull a mark far out, and the centre too.", "Densities of states are of both spins, and are converged to about 5%, except beside narrow peaks and in dips. Those at the Fermi level are averaged over about 0.1 eV, so beside a steep edge they take in its tail.", "The rest of the states lies in shells that aren't named, such as most elements' outer s, or in no orbital, as between the atoms. Most metals' empty p shells aren't projected on, so their neighbours' counts and shares take in part of that weight.", "The d shell of La is wide enough to take in part of the neighbours' states, so its weight in the filled states and at the Fermi level can be too high.", "The f shell of La is empty in the free atom, so its count is mixed in from other states, and its weight in the filled states and at the Fermi level depends much on the projection.", "These states are calculated without spin–orbit coupling, which would split Pt 5d."], "values": {"filled_shells": {"La 5d": {"electrons_per_atom": 2.2, "centre_eV": -3.55, "lower_mark_eV": null, "upper_mark_eV": -0.8}, "La 4f": {"electrons_per_atom": 0.2, "centre_eV": -2.25, "lower_mark_eV": -6.0, "upper_mark_eV": -0.4}, "Pt 5d": {"electrons_per_atom": 8.8, "centre_eV": -4.5, "lower_mark_eV": -6.8, "upper_mark_eV": -1.9}, "Cu 3d": {"electrons_per_atom": 9.7, "centre_eV": -3.39, "lower_mark_eV": -4.5, "upper_mark_eV": -2.1}, "P 3p": {"electrons_per_atom": 3.6, "centre_eV": -4.63, "lower_mark_eV": -7.4, "upper_mark_eV": -1.1}}, "states_at_the_fermi_level_per_eV_per_atom": 0.24, "mean_states_per_eV_per_atom_in_ranges_from_the_fermi_level": {"−1.5 to 0 eV": 0.41, "−0.3 to 0 eV": 0.24, "0 to 0.3 eV": 0.21, "0 to 1.5 eV": 0.36}, "shares_at_the_fermi_level_percent": {"P 3p": 33, "Pt 5d": 25, "La 5d": 21, "La 4f": 5, "Cu 3d": 4, "the rest": 13}, "states_at_the_fermi_level_per_eV_per_atom_of_its_element": {"La 5d": 0.25, "La 4f": 0.065, "Pt 5d": 0.2, "Cu 3d": 0.091, "P 3p": 0.2}}, "structure": {"cell": {"a": 4.33, "c": 9.491}, "sites": [["La", "2g", 0, 0.5, 0.2507], ["Pt", "1a", 0, 0, 0], ["Pt", "2g", 0, 0.5, 0.612], ["Cu", "1b", 0.5, 0.5, 0], ["P", "1c", 0.5, 0.5, 0.5], ["P", "1d", 0, 0, 0.5], ["P", "2g", 0, 0.5, 0.8711]], "relaxed_in": "r²SCAN", "starting_structure": "a calculated one from the Alexandria database"}, "ground_state": {"method": "r²SCAN", "program": "our DFT code", "energy_above_hull_meV_per_atom": 82, "magnetic_order": "none"}, "notes_on_the_results": {"notes": ["Part of La 5d lies far down, among the s bands, which pull its lower mark down to −9.8 eV, so that isn't given as a value.", "Within 1.5 eV of the Fermi level the density of states, per eV and atom and averaged over about 0.1 eV, is highest (0.66) at the upper end of that range. Within 1.5 eV of the Fermi level it is lowest (0.20) at +0.20 eV."]}, "run_times": {"this_property": ["Our DFT code, r²SCAN single point with density of states (10 atoms, 256 k-points, 1,575-point k-mesh for the density of states): 23 s on 16 vCPUs (AMD EPYC)."]}}